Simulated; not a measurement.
{"formula": "Mn2O(PO4)", "space_group": "Pnnm", "property": "refractive index and optical absorption", "method": {"name": "r²SCAN+U by independent particles, moved to HSE06's gap, without excitons, local fields, phonons or spin–orbit coupling", "program": "dft", "known_error": "We have no test on magnets, and in our tests on 54 other crystals with direct gaps over 1.2 eV, it missed the refractive index measured below the gap by 3% on average."}, "notes": ["The onsets share the error of HSE06's gap. In our tests on 44 magnetic insulators of 3d metals, HSE06 missed the measured gap, mostly an edge of absorption, by 0.7 eV on average, and was usually too wide.", "Coordinates of k are in the reciprocal axes of the conventional cell.", "The remaining notes are on the crystal's structure and ground state.", "In our tests on oxides, the gap in r²SCAN with a U missed measured ones by 0.5 eV on average, and was about as often too wide as too narrow.", "r²SCAN+U can choose the wrong magnetic order, or give one to a crystal that really has none."], "caution": "Some of these results are doubtful; see the notes after them.", "structure": {"cell": {"a": 8.427, "b": 8.463, "c": 5.886}, "sites": [["Mn", "4e", 0, 0, 0.2374], ["Mn", "4g", 0.3525, 0.1302, 0], ["P", "4g", 0.2714, 0.755, 0], ["O", "4g", 0.1192, 0.0818, 0], ["O", "4g", 0.3686, 0.593, 0], ["O", "4g", 0.3988, 0.8845, 0], ["O", "8h", 0.1679, 0.7669, 0.2124]], "relaxed_in": "r²SCAN+U (U = 1.7 eV on Mn)", "starting_structure": "a calculated one from the Alexandria database"}, "values": {"refractive_index_at_long_wavelengths": 1.95, "electronic_permittivity": 3.79, "refractive_index_at_589_nm": 2.06, "refractive_index_at_589_nm_by_polarisation": {"along a": 2.26, "along b": 1.82, "along c": 2.34}, "birefringence_at_long_wavelengths": 0.377, "birefringence_at_589_nm": 0.525, "abbe_number": null, "onset_of_direct_absorption_at_1_per_μm_eV": 1.78, "onset_above_band_gap_eV": 0.0, "onset_of_direct_absorption_at_10_per_μm_eV": 1.82, "direct_absorption_at_589_nm_per_μm": 18, "efficiency_of_an_ideal_solar_cell_0.5_μm_thick_by_direct_absorption_percent": 24.9}, "ground_state": {"method": "r²SCAN+U", "program": "dft", "energy_above_hull_meV_per_atom": 6, "magnetic_order": "antiferromagnetic", "kind_of_order_is_decided_in_this_method": false}, "notes_on_the_results": {"notes": ["Every transition is moved up by 0.93 eV, which makes the least direct gap 1.78 eV, as in HSE06. That is also its band gap.", "The transition across r²SCAN+U's least direct gap, at the zone-boundary point k = (0, 0, 0.5), is weak: its Kane energy 2|p|²/m is 0.27 eV, as a mean over polarisations (0.77 along a, 0.04 along b and 0.00 along c). No transition at that point up to 3.0 eV higher has a mean Kane energy of 1 eV. But absorption is strong just above that gap, so the transition across the least direct gap doesn't describe the edge.", "Some polarisation reaches 1 per μm at 1.78 eV, and at 1.89 eV all of them do, a spread of 0.10 eV. By axis, it is first reached at 1.78 eV along a, 1.79 eV along b and 1.89 eV along c.", "Up to 9 eV, the mean ε₂, smoothed by 0.1 eV, has peaks of 3.3 at 2.0 eV, 1.1 at 3.9 eV, 2.1 at 5.7 eV and 2.1 at 8.7 eV.", "Light of 589 nm lies above the direct gap, so the index there is the real part of a complex one, which we haven't tested and which can change fast with the wavelength. The mean index doesn't rise from 656 nm to 486, where it is 2.37 and 1.50, so it has no Abbe number.", "Sunlight (AM1.5G) offers 20.1 mA/cm² above the band gap of 1.78 eV, of which a film 500 nm thick on a mirror, with no reflection at its front, absorbs 18.2. With only the radiative loss of a perfect absorber with that gap, a film's efficiency would be 24.9%. That is as uncertain as the absorption near the edge.", "The shift exceeds the gap that it corrects, so the strength of the absorption near the edge is uncertain. Where that absorption is strong, the index is uncertain too, even at long wavelengths. In a magnet one shift for all transitions is crude, and those within an ion's own shell, which colour many such crystals, are missing. Its magnetic order, with its orbitals, has less symmetry than the given structure, and so adds to any difference between polarisations. Domains, or warmth, would average that part out.", "The remaining notes are on the crystal's structure and ground state.", "In its magnetic order, a distortion shifts atoms by up to 0.04 Å, which is averaged out in the structure that is given."]}, "run_times": {"this_property": ["HSE06 single point (32 atoms, 16 k-points, spin-polarised): 76 s on 16 vCPUs (Intel Xeon).", "r²SCAN+U single point with independent-particle optics (32 atoms, 120 k-points, 60-point k-mesh for the optics, 262 bands, k·p interpolation between the k-points, spin-polarised): 3.3 min on 16 vCPUs (Intel Xeon).", "r²SCAN+U single point with independent-particle optics (32 atoms, 120 k-points, 1 k-point for the optics, 81 empty bands, spin-polarised): 3.0 min on 16 vCPUs (Intel Xeon).", "Together these used 2.0 vCPU-hours."]}}